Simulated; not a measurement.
{"material": "amorphous SiO₂/largely crystalline HfO₂ with an oxide layer of Sc", "family": "dipole layers between amorphous silica and largely crystalline hafnia", "design": {"dopant": "Sc", "codopant": null, "share": 50}, "added_cations_1e14_per_cm2": {"Sc": 7.26}, "method": "Learned potentials made this structure. NEP89 quenched the two films, and PET-MAD relaxed them, and then, with every mass set to 25 u, melted the middle of the stack at 5000 K, held it at 3200 K for 4.5 ps, cooled it to 1400 K in 9 ps and then to 100 K, and relaxed it. r²SCAN at 500 eV (PAW, Γ point, dipole correction) then relaxed it for up to 12 steps, towards 0.12 eV/Å. Atoms tagged 0 stayed where the potentials put them, and those tagged 2 moved as one body. The undoped stacks' and crystalline oxides' values were calculated beforehand in the DFT code, with the same PAW files. A threshold shift is the vacuum step of a blank, which is the same stack with a layer of HfO₂, less this stack's.", "check_against_measurements": "This method missed its check: for six elements, differences between mean shifts were 0.32 V off, where 0.25 was allowed and predicting no change gives 0.44. That supports a large change's direction, and not its size. The other quantities are unchecked. Measured with Sc alone, in other stacks: −0.05 V for a whole film of its oxide, with fixed charge taken out (Adachi et al., ECS Transactions 11(4), 157, 2007).", "limits": "There is no silicon channel, gate metal or fixed charge, and the layer was put at the interface by hand. The potentials have no explicit long-range electrostatics. PET-MAD's energies favour large dipoles more than r²SCAN's do, so it probably exaggerates differences between layers. The slab's free faces can set its gap. The melt's height is fixed by an assumed volume for each oxide, which the added thickness mostly repeats.", "note": "This is one small glass. Its step scatters from glass to glass by 0.6 to 1.2 V, depending on the layer, so only the mean of many is a prediction. A state's shares are as the DFT code divides it among the atoms, and another division would give other shares.", "zero_of_the_shifts": "The blank only adds HfO₂ to HfO₂, which should shift nothing, yet its vacuum step lies 0.26 ± 0.05 V from that of the stack with no layer, for an unknown cause. So the zero of these shifts is unsure by about that much, and those from the blank were mostly more negative than the measured ones. This layer's mean shift is negative from the blank and positive from the stack with no layer, so the calculation doesn't show which way it moves a threshold.", "threshold_shift_of_all_cells_V": {"mean": -0.062, "standard_error": 0.065, "cells": 127, "mean_from_the_stack_with_no_layer": 0.209}, "r2SCAN": {"vacuum_step_hafnia_less_silica_eV": -0.576, "slab_gap_eV": 4.044, "highest_filled_state_shares": {"Si": 0.0, "O": 0.95, "Hf": 0.04, "Sc": 0.02}, "lowest_empty_state_shares": {"Si": 0.03, "O": 0.29, "Hf": 0.02, "Sc": 0.66}, "threshold_shift_V": -0.796, "largest_force_left_eV_per_angstrom": 0.08, "dopants": {"Sc": {"effective_coordination_number": 4.91, "oxygen_bond_angstrom": 2.074, "share_of_its_oxygens_on_Si": 0.24, "share_of_its_oxygens_on_Hf": 0.79}}, "Si_O_Si_bridges": 44, "oxygens_on_one_Si": 8, "O_O_bonds": 0}, "structure_from_the_learned_potentials": {"cell_angstrom": [10.5, 10.5, 29.0], "elements": "Si Si Si O Si O Si O O O O Si Si Si Si O O Si O Si Si O O Si O Si O O Si O O Si O Si O Si Si O Si Si Si O O O O O O O O Si O O O O Si O O O O O O O O O O O O O O O O O O Hf Hf O O O O O O O O O Hf O O O O O O O O Hf O O O Hf O Hf O O Hf O Hf Hf Hf O O O Hf O O Hf Hf O O Hf O O Hf Hf O O O Hf Hf O O Hf Hf O Hf O O O O Hf Hf O O Hf O O O O Sc Sc O O O Sc Sc Sc Sc O O O Sc O O Sc O O", "tags": "10111100011101110101110110100110100001000111000001010100100100000101011121111211211122212221211122121122112222222211222211212111121121211212122111111111111111111111", "positions_angstrom": [[2.828, 6.595, 11.593], [4.583, 10.281, 6.354], [5.619, 6.059, 11.338], [8.52, 9.74, 12.099], [9.826, 8.796, 12.19], [8.162, 3.828, 10.328], [7.96, 3.932, 8.739], [3.571, 0.845, 5.596], [2.392, 4.998, 7.858], [10.266, 5.166, 16.369], [5.918, 6.831, 9.951], [6.701, 5.746, 14.039], [2.43, 1.911, 6.112], [2.978, 1.372, 11.684], [4.393, 3.296, 10.508], [2.897, 0.87, 10.134], [4.439, 0.126, 7.956], [1.644, 3.894, 11.47], [9.932, 1.533, 7.612], [9.134, 4.69, 11.302], [8.404, 0.807, 11.611], [4.336, 6.636, 12.174], [4.771, 2.489, 9.134], [2.087, 9.262, 13.034], [5.324, 4.515, 10.917], [3.667, 1.329, 8.758], [3.06, 6.525, 9.999], [2.744, 3.464, 5.684], [8.448, 7.494, 6.91], [9.8, 7.504, 13.107], [1.756, 2.397, 12.267], [3.612, 7.319, 6.641], [2.066, 5.289, 12.211], [7.721, 10.218, 6.172], [0.664, 5.128, 5.992], [2.115, 6.365, 8.689], [6.062, 6.389, 8.379], [9.358, 1.623, 12.695], [2.249, 4.91, 6.233], [8.604, 1.15, 8.466], [9.87, 1.815, 6.008], [2.801, 3.716, 10.334], [10.218, 8.471, 10.637], [9.002, 6.188, 10.592], [9.361, 3.34, 5.671], [0.924, 1.578, 5.543], [7.606, 2.42, 8.281], [9.434, 7.773, 8.188], [8.337, 8.736, 5.87], [9.873, 7.217, 9.668], [4.711, 6.505, 7.519], [4.321, 2.266, 11.786], [7.852, 10.403, 7.785], [7.002, 1.502, 11.955], [9.651, 4.77, 6.414], [9.295, 4.494, 7.987], [0.669, 6.338, 9.329], [6.132, 10.405, 5.827], [3.072, 6.178, 5.584], [8.708, 4.39, 12.819], [4.128, 8.732, 6.054], [7.008, 7.414, 7.604], [8.808, 6.131, 6.08], [6.715, 4.896, 8.369], [2.352, 7.602, 7.65], [0.523, 9.806, 12.921], [8.712, 0.802, 5.429], [2.158, 7.985, 12.057], [2.51, 1.845, 7.74], [8.89, 0.875, 10.044], [6.767, 6.154, 12.456], [0.136, 4.076, 11.015], [8.649, 1.672, 23.498], [6.746, 7.514, 16.349], [6.516, 10.464, 19.533], [4.735, 4.806, 19.93], [4.438, 3.135, 18.012], [8.619, 3.422, 21.544], [2.315, 5.338, 18.932], [10.331, 5.358, 19.98], [0.965, 8.658, 23.571], [5.366, 8.678, 19.985], [7.887, 8.958, 19.214], [1.732, 1.767, 19.292], [4.774, 5.16, 22.028], [8.653, 8.664, 23.507], [8.616, 10.411, 21.552], [7.052, 1.811, 15.201], [5.894, 3.413, 21.731], [3.404, 1.664, 23.51], [8.622, 6.922, 21.542], [1.856, 3.451, 17.369], [0.649, 6.916, 21.742], [4.133, 8.539, 18.203], [4.528, 1.461, 15.739], [7.608, 9.25, 16.418], [3.405, 8.655, 23.498], [7.363, 6.913, 23.124], [0.362, 6.932, 18.017], [10.029, 5.168, 22.029], [5.584, 1.758, 20.024], [3.644, 4.809, 15.812], [7.358, 3.418, 23.124], [3.37, 6.894, 21.55], [6.112, 3.619, 19.233], [9.521, 8.692, 17.911], [10.029, 8.663, 22.041], [3.364, 10.417, 21.553], [3.365, 3.404, 21.544], [3.403, 5.151, 23.504], [10.03, 1.666, 22.036], [0.962, 1.666, 23.566], [0.96, 5.166, 23.562], [7.361, 10.415, 23.132], [10.097, 6.746, 14.966], [7.545, 5.08, 19.419], [0.642, 3.416, 21.745], [2.114, 10.411, 23.141], [6.214, 8.661, 23.556], [0.643, 10.413, 21.758], [9.336, 5.189, 18.299], [5.035, 3.398, 16.005], [6.208, 5.164, 23.553], [9.594, 3.128, 18.071], [8.65, 5.172, 23.495], [1.861, 5.429, 16.794], [2.921, 3.466, 19.237], [2.955, 0.077, 12.617], [2.648, 8.441, 19.598], [2.113, 6.907, 23.135], [1.352, 6.93, 19.744], [4.858, 8.878, 16.037], [4.773, 1.665, 22.034], [0.04, 8.635, 19.886], [6.211, 1.67, 23.557], [10.034, 8.351, 15.967], [5.24, 10.266, 18.076], [4.781, 8.659, 22.031], [0.61, 1.88, 17.298], [5.888, 10.414, 21.747], [6.69, 3.851, 17.178], [2.113, 3.412, 23.133], [5.895, 6.91, 21.733], [7.345, 1.125, 17.973], [7.951, 6.285, 14.962], [2.634, 8.934, 14.492], [6.226, 0.215, 16.356], [1.57, 10.201, 19.404], [1.608, 6.404, 14.972], [5.681, 7.112, 17.981], [9.794, 2.027, 15.627], [6.954, 7.135, 19.579], [3.189, 10.469, 15.864], [8.136, 2.46, 16.778], [0.271, 1.338, 14.085], [8.258, 6.901, 17.725], [3.052, 7.145, 17.074], [6.244, 4.193, 14.273], [3.595, 7.181, 15.202], [1.609, 1.129, 15.542], [2.679, 10.034, 17.674], [7.564, 2.704, 13.418], [10.482, 0.044, 18.034], [5.573, 6.683, 14.79]]}, "structure_after_r2SCAN": {"cell_angstrom": [10.5, 10.5, 29.0], "elements": "Si Si Si O Si O Si O O O O Si Si Si Si O O Si O Si Si O O Si O Si O O Si O O Si O Si O Si Si O Si Si Si O O O O O O O O Si O O O O Si O O O O O O O O O O O O O O O O O O Hf Hf O O O O O O O O O Hf O O O O O O O O Hf O O O Hf O Hf O O Hf O Hf Hf Hf O O O Hf O O Hf Hf O O Hf O O Hf Hf O O O Hf Hf O O Hf Hf O Hf O O O O Hf Hf O O Hf O O O O Sc Sc O O O Sc Sc Sc Sc O O O Sc O O Sc O O", "tags": "10111100011101110101110110100110100001000111000001010100100100000101011121111211211122212221211122121122112222222211222211212111121121211212122111111111111111111111", "positions_angstrom": [[2.886, 6.626, 11.561], [4.583, 10.281, 6.354], [5.672, 6.086, 11.303], [8.616, 9.716, 12.106], [9.958, 8.818, 12.125], [8.191, 3.852, 10.325], [7.96, 3.932, 8.739], [3.571, 0.845, 5.596], [2.392, 4.998, 7.858], [10.57, 5.198, 16.158], [5.906, 6.882, 9.921], [6.983, 5.78, 13.883], [2.43, 1.911, 6.112], [3.026, 1.438, 11.664], [4.429, 3.34, 10.482], [2.907, 0.891, 10.135], [4.439, 0.126, 7.956], [1.675, 3.954, 11.406], [9.932, 1.533, 7.612], [9.195, 4.75, 11.237], [8.474, 0.766, 11.575], [4.39, 6.623, 12.17], [4.771, 2.489, 9.134], [2.204, 9.3, 12.958], [5.384, 4.544, 10.867], [3.667, 1.329, 8.758], [3.1, 6.513, 9.968], [2.744, 3.464, 5.684], [8.448, 7.494, 6.91], [10.019, 7.47, 12.945], [1.799, 2.469, 12.22], [3.612, 7.319, 6.641], [2.077, 5.343, 12.161], [7.721, 10.218, 6.172], [0.664, 5.128, 5.992], [2.115, 6.365, 8.689], [6.062, 6.389, 8.379], [9.451, 1.64, 12.572], [2.249, 4.91, 6.233], [8.604, 1.15, 8.466], [9.87, 1.815, 6.008], [2.846, 3.767, 10.294], [10.3, 8.544, 10.55], [9.016, 6.236, 10.536], [9.361, 3.34, 5.671], [0.924, 1.578, 5.543], [7.606, 2.42, 8.281], [9.434, 7.773, 8.188], [8.337, 8.736, 5.87], [9.91, 7.26, 9.65], [4.711, 6.505, 7.519], [4.365, 2.329, 11.767], [7.852, 10.403, 7.785], [7.063, 1.442, 11.893], [9.651, 4.77, 6.414], [9.295, 4.494, 7.987], [0.681, 6.345, 9.327], [6.132, 10.405, 5.827], [3.072, 6.178, 5.584], [8.819, 4.473, 12.765], [4.128, 8.732, 6.054], [7.008, 7.414, 7.604], [8.808, 6.131, 6.08], [6.715, 4.896, 8.369], [2.352, 7.602, 7.65], [0.641, 9.833, 12.836], [8.712, 0.802, 5.429], [2.281, 8.07, 11.923], [2.51, 1.845, 7.74], [8.94, 0.832, 10.009], [6.906, 6.21, 12.305], [0.179, 4.117, 10.918], [8.97, 1.775, 23.23], [7.061, 7.62, 16.12], [6.822, 10.562, 19.284], [5.053, 4.914, 19.667], [4.74, 3.207, 17.789], [8.939, 3.526, 21.276], [2.612, 5.406, 18.708], [10.642, 5.463, 19.72], [1.285, 8.761, 23.304], [5.664, 8.778, 19.726], [8.186, 9.05, 18.957], [2.006, 1.864, 19.07], [5.094, 5.263, 21.76], [8.973, 8.767, 23.24], [8.937, 10.514, 21.284], [7.328, 1.886, 15.02], [6.214, 3.516, 21.464], [3.724, 1.767, 23.242], [8.942, 7.025, 21.274], [2.186, 3.513, 17.125], [0.969, 7.019, 21.475], [4.434, 8.643, 17.951], [4.792, 1.552, 15.488], [7.914, 9.359, 16.184], [3.725, 8.758, 23.23], [7.683, 7.016, 22.856], [0.684, 7.019, 17.741], [10.349, 5.271, 21.761], [5.872, 1.853, 19.766], [3.928, 4.911, 15.564], [7.678, 3.521, 22.856], [3.69, 6.996, 21.282], [6.417, 3.716, 18.999], [9.83, 8.794, 17.659], [10.35, 8.766, 21.773], [3.684, 10.52, 21.285], [3.685, 3.507, 21.276], [3.723, 5.254, 23.236], [10.35, 1.768, 21.768], [1.283, 1.769, 23.298], [1.28, 5.269, 23.294], [7.681, 10.518, 22.864], [10.385, 6.795, 14.826], [7.842, 5.189, 19.175], [0.962, 3.518, 21.478], [2.434, 10.514, 22.874], [6.534, 8.764, 23.288], [0.963, 10.516, 21.49], [9.623, 5.274, 18.072], [5.283, 3.476, 15.814], [6.528, 5.267, 23.286], [9.882, 3.221, 17.868], [8.97, 5.275, 23.227], [2.167, 5.496, 16.575], [3.22, 3.54, 19.006], [3.034, 0.163, 12.61], [2.95, 8.54, 19.341], [2.433, 7.01, 22.867], [1.66, 7.027, 19.477], [5.142, 8.984, 15.778], [5.093, 1.768, 21.766], [0.346, 8.726, 19.619], [6.531, 1.774, 23.289], [10.338, 8.464, 15.712], [5.552, 10.365, 17.824], [5.101, 8.762, 21.764], [0.9, 1.978, 17.081], [6.209, 10.517, 21.48], [6.976, 3.958, 16.941], [2.434, 3.514, 22.865], [6.215, 7.013, 21.465], [7.655, 1.214, 17.759], [8.237, 6.325, 14.784], [2.824, 8.945, 14.367], [6.51, 0.294, 16.108], [1.87, 10.294, 19.163], [1.888, 6.467, 14.761], [5.995, 7.23, 17.732], [10.058, 2.149, 15.44], [7.25, 7.238, 19.334], [3.464, 10.555, 15.612], [8.416, 2.567, 16.585], [0.461, 1.413, 13.919], [8.575, 7.0, 17.47], [3.367, 7.215, 16.853], [6.45, 4.253, 14.103], [3.899, 7.235, 14.983], [1.837, 1.178, 15.32], [2.993, 10.154, 17.44], [7.696, 2.738, 13.261], [10.784, 0.139, 17.787], [5.872, 6.743, 14.624]]}, "run_times": ["melt and quench of 2 cells with the learned potential PET-MAD, 64 runs (164 atoms): 3,988 to 5,623 s each on 4 vCPUs (AMD EPYC).", "r²SCAN relaxation, 127 runs (164 atoms): 100 to 1,087 s each on 16 vCPUs (AMD EPYC, Intel Xeon).", "HSE06 single point, 4 runs (164 atoms): 388 to 533 s each on 16 vCPUs (AMD EPYC)."]}